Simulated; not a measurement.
{"formula": "YFe6In6", "space_group": "Immm", "property": "magnetic ground state among collinear orders", "method": {"name": "r²SCAN", "program": "dft", "known_error": "On metals of V to Ni other than oxides and halides in our tests, it told rightly whether a magnet has a net moment or is an antiferromagnet in 82 of 96, made strong magnets' net moments 14% too large on average, and gave moments to 13 of 22 that have no magnetic order. Its competing phases and elements may have used any of our builds. Put on one zero, their energies agreed within 0.13 meV per atom in nine of ten, but about one magnetic run in fifty ended in another state."}, "notes": ["The moments are spins alone, and a site's is that within a sphere whose radius is about 0.4 of its atom's shortest bond.", "A label such as Fe1 counts that element's sites, in the structure's order.", "Moments that are too large can reverse the polarisation's sign, as they do in iron.", "r²SCAN puts the magnetic metals Cr, Fe and Co too low in energy beside many of their compounds, so one that has been made can seem unstable, most of all where that element is among its competing phases.", "In our tests r²SCAN made most magnetic metals' net moments too large, a few by over half. A weak moment can be several times too large, and even a large one may not be real."], "caution": "Some of these results are doubtful; see the notes after them.", "structure": {"cell": {"a": 5.318, "b": 9.188, "c": 9.356}, "sites": [["Y", "2a", 0, 0, 0], ["Fe", "4j", 0.5, 0, 0.2402], ["Fe", "8k", 0.25, 0.25, 0.25], ["In", "4g", 0, 0.3422, 0], ["In", "4h", 0, 0.3194, 0.5], ["In", "4i", 0, 0, 0.3281]], "relaxed_in": "r²SCAN", "starting_structure": "a calculated one from the Open Quantum Materials Database"}, "values": {"magnetic_order": "ferromagnetic", "kind_of_order_is_decided_in_this_method": true, "net_moment_μB_per_formula_unit": 15.34, "magnetisation_T": 0.78, "site_moments_μB": {"Y": -0.16, "Fe1": 2.84, "Fe2": 2.82, "In1": -0.06, "In2": -0.07, "In3": -0.06}, "spin_polarisation_at_fermi_level_percent": -42, "list_of_orders": [{"order": "parallel spins", "energy_meV_per_magnetic_atom": 0}, {"order": "spins opposed in none of the Fe1–Fe2 pairs at 2.66 Å, none of the Fe2–Fe2 pairs at 2.66 Å and half of the Fe1–Fe1 pairs at 4.49 Å", "energy_meV_per_magnetic_atom": 13.1}, {"order": "spins opposed in none of the Fe1–Fe2 pairs at 2.66 Å, none of the Fe2–Fe2 pairs at 2.66 Å and all of the Fe1–Fe1 pairs at 4.49 Å", "energy_meV_per_magnetic_atom": 30}, {"order": "spins opposed in all of the Fe1–Fe2 pairs at 2.66 Å, none of the Fe2–Fe2 pairs at 2.66 Å and all of the Fe1–Fe1 pairs at 4.49 Å", "energy_meV_per_magnetic_atom": 277}]}, "ground_state": {"method": "r²SCAN", "program": "dft", "energy_above_hull_meV_per_atom": 100}, "notes_on_the_results": {"notes": ["By their coarse meshes of k-points, the list's energies can be several meV off.", "The polarisation is averaged over about 0.1 eV, and is negative since it favours the minority spin.", "This is the lowest state found from 14 collinear starts. The list's distances and energies, per Fe, are from rougher runs with fewer k-points, on the structure relaxed from parallel spins. With the two compared states relaxed and with the full k-points, the best other state of short period (spins opposed in none of the Fe1–Fe2 pairs at 2.66 Å, none of Fe2–Fe2 at 2.66 Å and all of Fe1–Fe1 at 4.49 Å) lies 24 meV per Fe higher. An order that turns over less often, as with two layers up and two down, or unevenly, as with one spin in four, lies closer to parallel spins, at +9.2 meV per Fe with the full k-points, but isn't counted as the best other state. The list leaves out further states, from +120 up."]}}